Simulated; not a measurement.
{"formula": "MgAl4O7", "space_group": "C2/c", "property": "electric field gradients and quadrupole couplings", "method": {"name": "r²SCAN", "program": "dft", "known_error": "In our tests on 74 crystals, 83 quadrupole couplings of various elements lay typically 10% from the measured ones, and within 25% four times in five, though small ones can be far off."}, "notes": ["The gradients are for atoms at rest. Vzz is the tensor's principal value of largest size. A coupling is the size of eQVzz/h, for the isotope's tabulated quadrupole moment Q (Stone, IAEA, INDC(NDS)-0833, 2021). A site's number counts its element's sites in the structure's order.", "The remaining notes are on the crystal's structure and ground state.", "The gap in r²SCAN is typically 20 to 30% too narrow, by our tests."], "caution": "Some of these results are doubtful; see the notes after them.", "values": {"sites": {"Mg": {"Vzz_1e21_V_per_m2": -0.95, "asymmetry": 0.33, "isotope": "25Mg", "quadrupole_coupling_size_MHz": 4.59, "highest_NQR_line_MHz": 1.35}, "Al1": {"Vzz_1e21_V_per_m2": -2.34, "asymmetry": 0.94, "Vzz_axis": "towards a neighbouring O", "isotope": "27Al", "quadrupole_coupling_size_MHz": 8.3, "highest_NQR_line_MHz": 2.22}, "Al2": {"Vzz_1e21_V_per_m2": 1.87, "asymmetry": 0.61, "Vzz_axis": "at 89° to its shortest bond (to O)", "isotope": "27Al", "quadrupole_coupling_size_MHz": 6.65, "highest_NQR_line_MHz": 1.88}, "O1": {"Vzz_1e21_V_per_m2": -2.85, "asymmetry": 0.65, "isotope": "17O", "quadrupole_coupling_size_MHz": 1.76, "highest_NQR_line_MHz": 0.494}, "O2": {"Vzz_1e21_V_per_m2": 3.14, "asymmetry": 0.79, "isotope": "17O", "quadrupole_coupling_size_MHz": 1.94, "highest_NQR_line_MHz": 0.532}, "O3": {"Vzz_1e21_V_per_m2": -4.32, "asymmetry": 0.69, "isotope": "17O", "quadrupole_coupling_size_MHz": 2.67, "highest_NQR_line_MHz": 0.744}, "O4": {"Vzz_1e21_V_per_m2": -3.84, "asymmetry": 0.52, "isotope": "17O", "quadrupole_coupling_size_MHz": 2.37, "highest_NQR_line_MHz": 0.68}}}, "structure": {"cell": {"a": 12.331, "b": 8.648, "c": 5.273, "beta": 105.94}, "sites": [["Mg", "4e", 0, 0.2132, 0.25], ["Al", "8f", 0.1203, 0.4377, 0.7106], ["Al", "8f", 0.1509, 0.0832, 0.8284], ["O", "4e", 0, 0.4599, 0.25], ["O", "8f", 0.1067, 0.2442, 0.6259], ["O", "8f", 0.1078, 0.0786, 0.12], ["O", "8f", 0.1988, 0.4428, 0.0522]], "relaxed_in": "r²SCAN", "starting_structure": "a guess, made by putting other elements into another crystal's structure, and relaxing or resizing it with learned potentials"}, "ground_state": {"method": "r²SCAN", "program": "dft", "energy_above_hull_meV_per_atom": 54, "magnetic_order": "none"}, "notes_on_the_results": {"notes": ["By Löwdin's projections, Al1's p orbital along the axis of Vzz holds 0.41 electrons, and the two across it 0.39 each on average; Al2's p orbital along the axis of Vzz holds 0.40 electrons, and the two across it 0.40 each on average. These counts move charge from anions to cations, so they compare only between sites with like neighbours, and to about 0.03 electron. In our tests an imbalance of under 0.2 electron followed the gradient poorly.", "Where the asymmetry is near 1, Vzz's sign and axis say little."]}, "run_times": {"this_property": ["r²SCAN single point with electric field gradients (24 atoms, 147 k-points): 8 s on 16 vCPUs (AMD EPYC).", "r²SCAN single point (24 atoms, 147 k-points): 8 s on 16 vCPUs (AMD EPYC).", "Together these used 4.3 vCPU-minutes."]}}